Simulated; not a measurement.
{"formula": "BaSnSb2", "space_group": "I4/mcm", "property": "Bader charges", "method": {"name": "r²SCAN+rVV10, with Bader's analysis of the density", "program": "our DFT code", "known_error": "In our tests on over 100 crystals, our DFT code's and VASP's mean charges of an element differed by 0.01 e in the median, and by about 0.3 e at most, in perchlorates, where our DFT code's match a calculation with all the electrons."}, "notes": ["A Bader charge is not an oxidation state: in a salt it's usually smaller, and in an alloy it also counts how the atoms share the space.", "Our own script averages the atoms' charges, and gives any maximum of the density on a bond between two like atoms of a non-metal or metalloid to those atoms.", "Electrons between the atoms, as in an electride, count as an atom's unless the density has a maximum there.", "The values leave out spin–orbit coupling."], "values": {"mean_charges_e": {"Ba": 1.28, "Sn": 0.32, "Sb": -0.8}, "mean_basin_volumes_Å3": {"Ba": 27.7, "Sn": 27.3, "Sb": 39.4}}, "structure": {"cell": {"a": 8.455, "c": 7.487}, "sites": [["Ba", "4a", 0, 0, 0.25], ["Sn", "4b", 0, 0.5, 0.25], ["Sb", "8h", 0.1828, 0.6828, 0]], "relaxed_in": "r²SCAN+rVV10", "starting_structure": "a calculated one from the Alexandria database"}, "ground_state": {"method": "r²SCAN+rVV10", "program": "our DFT code", "energy_above_hull_meV_per_atom": 7, "magnetic_order": "none"}, "run_times": {"this_property": ["Our DFT code, r²SCAN+rVV10 single point with Bader charges (8 atoms, 7×7×7 k-mesh): 27 s on 4 vCPUs (AMD EPYC)."]}}